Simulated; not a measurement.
{"formula": "NiIr5", "space_group": "Cmmm", "property": "electric field gradients and quadrupole couplings", "method": {"name": "r²SCAN", "program": "our DFT code", "known_error": "These runs use our DFT code's usual PAW data, as the ground state did."}, "notes": ["The gradients are for atoms at rest. Vzz is the tensor's principal value of largest size. A coupling is the size of eQVzz/h, for the isotope's tabulated quadrupole moment Q (Stone, IAEA, INDC(NDS)-0833, 2021). A site's number counts its element's sites in the structure's order.", "Spin–orbit coupling is left out, which can move the gradients at and beside Ir. In our tests it moved some heavy elements' by next to nothing, and Bi's in Bi₂Se₃ by over half.", "The gradients are those of the magnetic state, whose order, uneven filling of the orbitals or slight distortion can give a site a gradient or an asymmetry that the structure's symmetry forbids. Where it makes a site's atoms differ, the largest is given. An NQR line leaves out the hyperfine field of that order, which would split it.", "The remaining notes are on the crystal's structure and ground state.", "r²SCAN can give a metal moments that are too large, or that the real one lacks, and can choose the wrong order."], "caution": "Some of these results are doubtful; see the notes after them.", "structure": {"cell": {"a": 3.813, "b": 11.397, "c": 3.793}, "sites": [["Ni", "2a", 0, 0, 0], ["Ir", "2c", 0.5, 0, 0.5], ["Ir", "4i", 0, 0.3311, 0], ["Ir", "4j", 0, 0.1636, 0.5]], "relaxed_in": "r²SCAN", "starting_structure": "a calculated one from the Alexandria database"}, "values": {"sites": {"Ni": {"Vzz_1e21_V_per_m2": -0.86, "asymmetry": 0.19, "isotope": "61Ni", "quadrupole_coupling_size_MHz": 3.39, "highest_NQR_line_MHz": 1.7}, "Ir1": {"Vzz_1e21_V_per_m2": -8.31, "asymmetry": 0.18, "Vzz_axis": "along b", "isotope": "191Ir", "quadrupole_coupling_size_MHz": 164, "highest_NQR_line_MHz": 82.4}, "Ir2": {"Vzz_1e21_V_per_m2": -4.94, "asymmetry": 0.29, "Vzz_axis": "along c", "isotope": "191Ir", "quadrupole_coupling_size_MHz": 97.4, "highest_NQR_line_MHz": 49.4}, "Ir3": {"Vzz_1e21_V_per_m2": -3.89, "asymmetry": 0.17, "Vzz_axis": "along a", "isotope": "191Ir", "quadrupole_coupling_size_MHz": 76.8, "highest_NQR_line_MHz": 38.6}}}, "ground_state": {"method": "r²SCAN", "program": "our DFT code", "energy_above_hull_meV_per_atom": 49, "magnetic_order": "ferromagnetic", "kind_of_order_is_decided_in_this_method": false}, "notes_on_the_results": {"notes": ["By Löwdin's projections in our DFT code, Ir1's d orbitals hold 7.90 electrons, and dxy + dx²−y² − (dxz + dyz)/2 − dz² is +0.07, with z along the axis of Vzz; Ir2's d orbitals hold 7.86 electrons, and dxy + dx²−y² − (dxz + dyz)/2 − dz² is 0.00, with z along the axis of Vzz; Ir3's d orbitals hold 7.90 electrons, and dxy + dx²−y² − (dxz + dyz)/2 − dz² is +0.03, with z along the axis of Vzz. These counts move charge from anions to cations, so they compare only between sites with like neighbours, and to about 0.03 electron. A positive imbalance makes Vzz more positive, but uneven p orbitals, which aren't counted, often outweigh it.", "The gradient at Ir1, Ir2 and Ir3 is less sure than the known error says.", "The gradient at Ni is less sure than the known error says. In our repeats of gradients over 0.3 × 10²¹ V/m² that passed our other checks, our DFT code's and VASP's sizes differed by over a quarter at 17 of 48 sites of Ni, against 4% of the sites of most other elements.", "At Ni, a coarser mesh of k-points may change the gradient by up to a quarter, or by 0.04 × 10²¹ V/m² where it is small.", "The remaining notes are on the crystal's structure and ground state.", "Another structure of this formula, one from Alexandria in space group Pmmn, lies 11 meV per atom below the crystal.", "The magnetic order is undecided, since the lowest states are too close to rank with confidence."]}, "run_times": {"this_property": ["Our DFT code, r²SCAN single point with electric field gradients (6 atoms, 4,500 k-points, spin-polarised): 2.0 min on 16 vCPUs (Intel Xeon).", "Our DFT code, r²SCAN single point with electric field gradients on a coarser k-mesh as a check (6 atoms, 2,304 k-points, spin-polarised): 2.1 min on 4 vCPUs (Intel Xeon).", "Our DFT code, r²SCAN single point (6 atoms, 1,536 k-points, spin-polarised): 43 s on 16 vCPUs (AMD EPYC).", "Together these used 52 vCPU-minutes."]}}